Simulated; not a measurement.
{"formula": "NaPuH2Br8", "space_group": "P-1", "property": "magnetic ground state among collinear orders", "method": {"name": "r²SCAN+rVV10", "program": "dft", "known_error": "On compounds of Ce, Yb and the actinides in our tests, it told rightly whether a magnet has a net moment or is an antiferromagnet in 29 of 41, and gave moments to 30 of 43 that have no magnetic order."}, "notes": ["The moments are spins alone, and a site's is that within a sphere whose radius is about 0.4 of its atom's shortest bond.", "A label such as Br1 counts that element's sites, in the structure's order.", "The values with spin–orbit coupling rest on a further run, with no atom moved and the spins started along c. All the others leave it out. A small change in an actinide's spin doesn't show that the coupling matters little.", "A partly filled 5f shell has several states in r²SCAN, and a calculation can end in one that is up to 0.1 eV per atom above the lowest, with another gap and another ranking of the magnetic orders.", "The moments on plutonium are the spins alone, without the orbital moment, which opposes the spin and is usually as large or larger. The real moments on plutonium, and their order, may be quite different, or they may vanish.", "r²SCAN puts the filled 5f levels of plutonium too high and the empty ones too low, so the real gap may be much wider than r²SCAN's, as it was by 1.5 to 2 eV in our tests of three dioxides."], "caution": "Some of these results are doubtful; see the notes after them.", "structure": {"cell": {"a": 6.472, "b": 6.731, "c": 8.119, "alpha": 89.64, "beta": 89.58, "gamma": 85.15}, "sites": [["Na", "1a", 0, 0, 0], ["Pu", "1b", 0, 0, 0.5], ["H", "2i", 0.2628, 0.3353, 0.1831], ["Br", "2i", 0.2448, 0.8165, 0.268], ["Br", "2i", 0.2385, 0.304, 0.494], ["Br", "2i", 0.2436, 0.8179, 0.732], ["Br", "2i", 0.2734, 0.3277, 0.0058]], "relaxed_in": "r²SCAN+rVV10", "starting_structure": "a calculated one from the Alexandria database"}, "values": {"magnetic_order": "antiferromagnetic", "kind_of_order_is_decided_in_this_method": true, "net_moment_μB_per_formula_unit": 0.0, "site_moments_μB": {"Pu": [3.48, -3.48], "Br1": [0.08, -0.08], "Br2": [0.1, -0.1], "Br3": [0.08, -0.08]}, "with_spin_orbit": {"sizes_of_spin_moments_μB": {"Pu": 3.23}}, "without_it_on_the_same_k_points": {"sizes_of_spin_moments_μB": {"Pu": 3.48}}, "list_of_orders": [{"order": "the ground state's order (spins opposed in all of the Pu–Pu pairs at 6.47 Å, all at 6.73 Å and none at 8.12 Å)", "energy_meV_per_magnetic_atom": -4.3}, {"order": "spins opposed in all of the Pu–Pu pairs at 6.47 Å, all at 6.73 Å and all at 8.12 Å", "energy_meV_per_magnetic_atom": -4.2}, {"order": "spins opposed in all of the Pu–Pu pairs at 6.47 Å, none at 6.73 Å and none at 8.12 Å", "energy_meV_per_magnetic_atom": -3.2}, {"order": "spins opposed in all of the Pu–Pu pairs at 6.47 Å, none at 6.73 Å and all at 8.12 Å", "energy_meV_per_magnetic_atom": -3.2}, {"order": "parallel spins", "energy_meV_per_magnetic_atom": 0}]}, "ground_state": {"method": "r²SCAN+rVV10", "program": "dft", "energy_above_hull_meV_per_atom": 48}, "notes_on_the_results": {"notes": ["By their coarse meshes of k-points, the list's energies can be several meV off.", "Spins are opposed in all of the Pu–Pu pairs at 6.47 Å and in all at 6.73 Å. The spins form alternating (110) layers, 4.9 Å apart. With its spins parallel, the net moment is 3.00 μB per formula unit, which counts the spin outside the spheres too.", "This is the lowest state found from 12 collinear starts. The list's distances and energies, per Pu, are from rougher runs with fewer k-points, on the structure relaxed from parallel spins. With the full k-points, and relaxed only where that promised a gain, this state lies 3.7 meV per Pu below parallel spins. Relaxing this order promised next to no gain, so its structure is the one to which the parallel start relaxed. The list leaves out further states, from −2.5 up."]}}